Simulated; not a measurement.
{"formula": "Zr4Ni3Cu", "space_group": "Pmm2", "property": "orbital make-up of the electronic states", "method": {"name": "r²SCAN, with Löwdin's projections of the states", "program": "our DFT code", "known_error": "In our tests on 61 crystals, our DFT code and VASP agreed within 0.05 eV on a centre and 1 point on a share nine times in ten, but another choice of orbitals often changes a share by 10 to 60% of itself, and typically moves a centre by 0.1 eV, or by 0.3 for an early metal's d and 0.7 for a metal's p."}, "notes": ["Our DFT code projects the states on free atoms' orbitals, made orthogonal by Löwdin's method, and our own script averages over energy, so counts and shares are approximate.", "A shell's centre is the mean energy of the middle 80% of its filled states, over all its element's atoms, and its marks are the means around their 10% and 90% points. Its count includes its share of the bonds, so a formally empty shell has one too.", "Energies are from the Fermi level, and states are counted down to −12 eV, or −17 for Zr 4d. A shell may have gaps between its marks, so its centre is a mean and needn't be a level. Weight in a distant band can pull a mark far out, and the centre too.", "Densities of states are of both spins, and are converged to about 5%, except beside narrow peaks and in dips. Those at the Fermi level are averaged over about 0.1 eV, so beside a steep edge they take in its tail.", "The rest of the states lies in shells that aren't named, such as most elements' outer s, or in no orbital, as between the atoms. Most metals' empty p shells aren't projected on, so their neighbours' counts and shares take in part of that weight."], "caution": "The crystal's structure or ground state is in some doubt; see the notes after the results.", "structure": {"cell": {"a": 3.28, "b": 4.076, "c": 10.054}, "sites": [["Zr", "1a", 0, 0, 0], ["Zr", "1b", 0, 0.5, 0.2856], ["Zr", "1c", 0.5, 0, 0.505], ["Zr", "1d", 0.5, 0.5, 0.7775], ["Ni", "1a", 0, 0, 0.7232], ["Ni", "1b", 0, 0.5, 0.5588], ["Ni", "1c", 0.5, 0, 0.2227], ["Cu", "1d", 0.5, 0.5, 0.0652]], "relaxed_in": "r²SCAN", "starting_structure": "a calculated one from the Alexandria database"}, "values": {"filled_shells": {"Zr 4d": {"electrons_per_atom": 3.2, "centre_eV": -2.2, "lower_mark_eV": -4.3, "upper_mark_eV": -0.4}, "Ni 3d": {"electrons_per_atom": 8.8, "centre_eV": -2.43, "lower_mark_eV": -3.5, "upper_mark_eV": -1.5}, "Cu 3d": {"electrons_per_atom": 9.6, "centre_eV": -3.89, "lower_mark_eV": -4.4, "upper_mark_eV": -2.8}}, "states_at_the_fermi_level_per_eV_per_atom": 0.62, "mean_states_per_eV_per_atom_in_ranges_from_the_fermi_level": {"−1.5 to 0 eV": 0.75, "−0.3 to 0 eV": 0.67, "0 to 0.3 eV": 0.82, "0 to 1.5 eV": 0.98}, "shares_at_the_fermi_level_percent": {"Zr 4d": 62, "Ni 3d": 16, "Cu 3d": 2, "the rest": 19}, "states_at_the_fermi_level_per_eV_per_atom_of_its_element": {"Zr 4d": 0.77, "Ni 3d": 0.27, "Cu 3d": 0.11}}, "ground_state": {"method": "r²SCAN", "program": "our DFT code", "energy_above_hull_meV_per_atom": 17, "magnetic_order": "ferromagnetic", "kind_of_order_is_decided_in_this_method": false}, "notes_on_the_results": {"notes": ["Within 1.5 eV of the Fermi level the density of states, per eV and atom and averaged over about 0.1 eV, is highest (1.25) at +0.35 eV. Within 1.5 eV of the Fermi level it is lowest (0.62) at the Fermi level.", "The remaining notes are on the crystal's structure and ground state.", "The magnetic order is undecided, since a rougher run with opposed spins, which are slight within the atomic spheres, ended near or below parallel spins and wasn't followed up. DFT often gives a metal weak moments that the real one lacks, so this one's may not be real."]}, "run_times": {"this_property": ["Our DFT code, r²SCAN single point with density of states, 2 runs (8 atoms, 2,240-point k-mesh for the density of states, spin-polarised): 2.1 min (396 k-points) and 2.2 min (1,248 k-points) on 16 vCPUs (AMD EPYC)."]}}